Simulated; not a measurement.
{"film": "amorphous InGaZnO₄", "defect": "one added H", "method": "Plane-wave PAW DFT in VASP 6.6.1, with the potentials In_d, Ga_d_GW, Zn, O and H, at 450 eV, in a periodic amorphous cell of about 72 metal atoms, made self-consistent at the one k-point (¼, ¼, ¼). Each run begins with a rough one in PBEsol, which in a charged cell gives a BRMIX warning, as it starts from neutral atoms. Every run is a single point at a structure that r²SCAN relaxed in our DFT code, in a cell that a learned potential had quenched. A defect's structure is a minimum from a search about one site. It needn't be the lowest there, nor its charge the stable one. The cell has one defect for about 100 O, and a uniform background cancels any charge. Its O are matched to the perfect film's by the least movement, which also names any vacant site, and a distance from the defect is from the nearest of that site and its H. r²SCAN and LAK are meta-GGAs, and HSE06 is a screened hybrid. A quadrupole coupling, as NMR sees it, is C_Q = eQV_zz/h, where V_zz is the largest principal value in size of the electric field gradient at the nucleus, with the atoms at rest and no spin. η is that tensor's asymmetry, from 0 to 1, and near 1 the sign of C_Q means little. Q is 2.85783 for ²H, −25.58 for ¹⁷O, 772 for ¹¹⁵In, 107 for ⁷¹Ga and 122 for ⁶⁷Zn, in mb (Pyykkö, Mol. Phys. 116, 1328, 2018), the last good to 8%. The cores are frozen, so their polarisation is left out. The atoms described are any H, any hydroxyl's O, the nearest metal to any H on metal and, where electrons are trapped, the nearby metal or pair of metals whose spheres gain most s electrons in r²SCAN. Beside an H, those must also match the metals that hold the electrons in our DFT code. If that leaves no O or no metal, the most changed one is added, which is that within 4 Å whose 1s level the defect moves most, up or down. In, Ga and Zn count as bonded to O within 2.65, 2.35 and 2.5 Å, and to H within 2.45, 2.2 and 2.25, and H to O within 1.3.", "film's_making": "The film is modelled by 8 cubic, periodic and stoichiometric cells of 168 atoms, with no surface and no hydrogen of their own. A learned potential cooled each from a melt, at 10 K/ps from 1,900 to 700 K, at no pressure. r²SCAN relaxed the cells to zero pressure, though a cube keeps a shear stress of about 1 GPa, and aged them: it put a vacancy (neutral, and +2) or a proton at each O, or a hydride beside each metal atom, relaxed, undid that and relaxed again, and kept any form that was over 0.04 eV lower with no O–O or metal–metal bond. A wider search can still find lower ones. A sputtered or ALD film isn't made so, and its structure may differ.", "known_errors": "Against PySCF's r²SCAN with all electrons in 11 small molecules, the gradients at In, Ga and Zn were on average 10 to 12% too small with the usual potentials, and 2 to 4% with semicore ones, which free the next s and p shells. With either they were about 4% too small at O, and 3% too large at H. In four cells of amorphous InGaZnO₄, semicore potentials raised In's by 10%, Ga's by 9% and Zn's by 4%. No value here is corrected for that. In five defects' cells with the usual potentials, a cutoff of 600 eV or four k-points moved an element's in r²SCAN by under 1% on average. No larger cell was tried, and no second code has repeated a film.", "lab_check": "Against seven measured couplings of Zn, Ga and O in crystalline oxides and hydroxides, r²SCAN's median miss was 20%, which misses our bar of 15%, LAK's 20% and HSE06's 18%. r²SCAN's were 20 to 26% too small at three Ga, 43% at the one Zn, and up to 17% too large at three O. With semicore potentials, which we tried afterwards, its median miss was 18%. We found none at In or H, or in a film.", "series": "Quadrupole couplings: added H atoms in amorphous InGaZnO₄", "cell": {"name": "cell 1, site 119", "atoms_with_no_defect": "In24 Ga24 Zn24 O96", "side_Å": 12.93, "film's_density_g/cm³": 5.84}, "charge": "−1", "hydrogen_is": "a hydroxyl", "atoms_within_4_Å_of_the_defect_or_described_below,_by_their_numbers_in_this_cell,_xyz_in_Å": "H 168: 0.00 0.00 0.00; O 117: 0.88 0.43 0.07; O 88: -1.00 -1.64 -0.43; Zn 61: 1.73 -0.46 1.60; In 18: -1.33 1.53 -1.60; In 2: 1.90 -0.21 -1.83; Zn 67: 1.22 2.43 -0.45; O 110: 1.55 -2.45 1.28; O 80: -1.33 1.87 2.22; O 101: 0.49 -0.18 3.19; In 14: -3.01 -1.19 0.06; Ga 29: -0.86 -2.23 -2.24; In 22: -0.46 -3.08 1.05; O 76: 0.70 -1.55 -2.84; O 82: -0.54 3.26 -0.54; O 119: -3.16 0.66 -0.91; O 141: 3.26 -0.83 -0.14; O 128: 2.42 1.80 -1.86; O 81: 1.70 2.33 2.51; O 105: -3.46 -0.10 1.75; Ga 26: -1.74 3.33 1.15", "about_this_form": ["A wider search in r²SCAN has since found a lower form at this site and charge.", "In r²SCAN this form's highest filled level lies over the conduction edge or within 0.3 eV of it, so in a larger cell the band may take its electrons.", "Its H is bonded as at charge +1, and metals nearby trap the two further electrons. Except in Ga-rich films with no In, such forms nearly always lie over their site's form at +1 in HSE06, even with the Fermi level at the conduction edge.", "The film doesn't go back once this defect is undone, so its changes include a lasting rearrangement."], "nuclei": [{"nucleus": "²H of atom 168", "is": "a hydroxyl's H", "neighbours_(and_how_many_O_each_metal_has)": "nearest O at 0.978 and 1.97 Å; its O has Zn at 1.96 Å (5 O), Zn at 2.10 Å (4 O), In at 2.25 Å (5 O)", "C_Q_MHz": {"r²SCAN": 0.257, "LAK": 0.256, "HSE06": 0.258}, "η": {"r²SCAN": 0.06, "LAK": 0.07, "HSE06": 0.06}}, {"nucleus": "¹⁷O of atom 117", "is": "a hydroxyl's O", "neighbours_(and_how_many_O_each_metal_has)": "Zn at 1.96 Å (5 O), Zn at 2.10 Å (4 O), In at 2.25 Å (5 O); H at 0.978 Å", "from_the_defect_Å": 0.98, "in_the_perfect_film": "Zn at 1.94 Å (5 O), Zn at 2.06 Å (4 O), In at 2.08 Å (5 O), In at 2.17 Å (5 O)", "moved_from_there_Å": 0.19, "in_the_perfect_film_in_r²SCAN": {"C_Q_MHz": 1.78, "η": 0.31}, "C_Q_MHz": {"r²SCAN": -5.43, "LAK": -5.73, "HSE06": -5.46}, "η": {"r²SCAN": 0.34, "LAK": 0.28, "HSE06": 0.33}}, {"nucleus": "¹¹⁵In of atom 18", "is": "a metal with a share of the trapped electrons", "neighbours": "O at 2.14, 2.18 and 2.24 Å; nearest metal Zn at 2.94 Å", "from_the_defect_Å": 2.59, "in_the_perfect_film": "O at 2.08, 2.09, 2.10, 2.16 and 2.31 Å; nearest metal Zn at 2.97 Å", "moved_from_there_Å": 1.54, "s_electrons_gained_in_r²SCAN": 0.25, "in_the_perfect_film_in_r²SCAN": {"C_Q_MHz": -261, "η": 0.56}, "C_Q_MHz": {"r²SCAN": 186, "LAK": 192, "HSE06": 201}, "η": {"r²SCAN": 0.78, "LAK": 0.66, "HSE06": 0.66}}], "other_atoms_within_4_Å": {"columns": "the atom (and its neighbours), its distance from the defect in Å, C_Q in MHz in the perfect film in r²SCAN, the same here in r²SCAN, LAK and HSE06, and η here in r²SCAN", "rows": ["O 88 (In2Ga, was In3Ga) 1.97 2.28 3.13 3.01 3.26 0.33", "Zn 61 (5 O) 2.40 -17.1 -14.4 -14.6 -15.0 0.40", "In 2 (5 O) 2.65 236 -258 -256 -274 0.89", "Zn 67 (4 O) 2.76 -27.5 30.7 31.4 31.2 0.18", "O 110 (InGaZn2) 3.17 -1.80 -1.30 -1.15 -1.46 0.59", "O 80 (Ga3, was InGa2) 3.19 5.17 5.34 5.01 5.54 0.60", "O 101 (Ga2Zn2) 3.23 -3.17 -3.08 -2.97 -3.18 0.71", "In 14 (5 O) 3.24 -188 91 89 94 0.43", "Ga 29 (4 O) 3.27 22.1 15.1 15.1 15.8 0.88", "In 22 (5 O) 3.28 -156 -108 -106 -113 0.73", "O 76 (InGaZn) 3.31 4.95 -3.94 -3.67 -4.21 0.88", "O 82 (InGaZn2, was InGaZn) 3.35 4.30 2.05 2.01 2.04 0.89", "O 119 (In2Ga) 3.36 3.71 4.19 3.86 4.28 0.67", "O 141 (InGa2Zn) 3.37 3.98 3.73 3.61 3.87 0.58", "O 128 (In3Zn) 3.55 -2.24 2.22 2.12 -2.31 0.91", "O 81 (InGa2) 3.83 4.93 5.12 4.80 5.36 0.11", "O 105 (In2Ga, was In2GaZn) 3.88 4.84 5.05 4.83 5.21 0.35", "Ga 26 (5 O, was 4 O) 3.93 -7.4 -17.2 -17.4 -17.9 0.93"]}, "run_times": ["r²SCAN ground state, with core levels and field gradients, in VASP, 2 runs (168 to 169 atoms): 577 to 652 s each on 16 vCPUs (AMD EPYC).", "LAK ground state, with core levels and field gradients, in VASP (169 atoms): 859 s on 16 vCPUs (AMD EPYC).", "HSE06 ground state, with core levels and field gradients, in VASP (169 atoms): 2,382 s on 16 vCPUs (Intel Xeon)."]}